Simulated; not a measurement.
{"formula": "CsAlF4", "space_group": "P-62m", "property": "band gap", "method": {"name": "HSE06, without phonons or spin–orbit coupling, but for the values that name the coupling", "program": "dft"}, "values": {"band_gap_eV": 9.33, "gap_type": "indirect", "valence_top_at": "K", "conduction_bottom_at": "Γ", "least_direct_gap_eV": 9.38, "least_direct_gap_at": "Γ", "band_gap_with_spin_orbit_eV": 9.32}, "structure": {"cell": {"a": 9.467, "c": 3.717}, "sites": [["Cs", "3f", 0.4305, 0, 0], ["Al", "3g", 0.7828, 0, 0.5], ["F", "3f", 0.7908, 0, 0], ["F", "3g", 0.1546, 0, 0.5], ["F", "6k", 0.1572, 0.7357, 0.5]], "relaxed_in": "r²SCAN", "starting_structure": "a measured one from the Crystallography Open Database"}, "ground_state": {"method": "r²SCAN", "program": "dft", "energy_above_hull_meV_per_atom": 0, "band_gap_eV": 8.07, "magnetic_order": "none"}, "notes_on_the_results": {"notes": ["The gap with spin–orbit coupling is HSE06's, less the 0.01 eV that the coupling takes from the gap in r²SCAN on this structure."], "on_the_method": {"known_error": "In our tests on 19 halides to which it gave over 6 eV, HSE06 was 2 eV narrower than the measured gap on average."}}, "run_times": {"this_property": ["HSE06 single point with band energies (18 atoms, 20 k-points, bands at 4 k-points): 28 s on 16 vCPUs (AMD EPYC).", "r²SCAN+SOC single point with band energies (18 atoms, 54 k-points, with a search for the band edges over many further k-points): 42 s on 16 vCPUs (AMD EPYC).", "Together these used 19 vCPU-minutes.", "Of these, the runs added for a study of the band edges with spin–orbit coupling (methods run: r²SCAN+SOC) used 11 vCPU-minutes.", "A calculation may also rest on runs that weren't added for it."]}}